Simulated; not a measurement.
{"formula": "LaNi2Rh3", "space_group": "P6/mmm", "property": "band gap", "method": {"name": "HSE06, without phonons or spin–orbit coupling", "program": "dft", "known_error": "In our tests HSE06 closed several narrow gaps, of up to 0.3 eV, and an optical one of 0.75 eV. A zero can also be false where the real crystal has a lower symmetry."}, "values": {"band_gap_eV": 0.0}, "structure": {"cell": {"a": 5.257, "c": 4.008}, "sites": [["La", "1a", 0, 0, 0], ["Ni", "2c", "1/3", "2/3", 0], ["Rh", "3g", 0.5, 0, 0.5]], "relaxed_in": "r²SCAN", "starting_structure": "a calculated one from the Materials Project"}, "ground_state": {"method": "r²SCAN", "program": "dft", "energy_above_hull_meV_per_atom": 6, "band_gap_eV": 0.0, "magnetic_order": "none"}, "run_times": {"this_property": ["HSE06 single point with band energies (6 atoms, 175 k-points, bands at 11 k-points): 21 s on 16 vCPUs (AMD EPYC)."]}}